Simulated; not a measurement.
{"formula": "Ba2Cu3O5", "space_group": "Cmmm", "property": "phonon spectrum", "method": {"name": "harmonic phonons by finite displacements in r²SCAN", "program": "The DFT code for the forces and phonopy 4.13 for the interpolation, with our own scripts for the force constants and sums", "known_error": "In our tests of r²SCAN on magnetic insulators, mostly with a U, the highest optical frequency at Γ, without any longitudinal shift, was typically 1% from the measured one and at worst 35% (17 crystals), and the entropy, which lacks the spins' part, up to 22% too low (4)."}, "notes": ["The force constants are from frozen waves at 8 distinct wavevectors, on a superlattice that is at least 7 Å across.", "Its magnetic state has less symmetry than its space group, as has any distortion that comes with it, which can split modes, and where it makes two kinds of one named point, the softer is listed.", "The LO–TO splitting is from Born charges and ε∞ found by perturbation theory with PBEsol+U, on the crystal as relaxed in PBEsol+U, with a U of 7 eV on Cu, so the longitudinal modes and the highest frequency are less sure than the rest.", "The optical frequencies at Γ are without the shift of the longitudinal modes.", "On a superlattice under 10 Å across the displacements may be off by 5% or more, since it has few of the long waves on which they rest.", "The sums over the modes are given whether or not the crystal survives to each temperature, and leave out anharmonicity, thermal expansion and the spins' part.", "An instability between the calculated wavevectors could be missed, as could a weak one to a uniform strain.", "The Debye temperature is that of a Debye spectrum with the same mean frequency, and can lie far from the usual one, which rests on the sound waves.", "The dispersion's lines are in the reciprocal axes of the conventional cell, and run from Γ up to the wave that doubles the primitive cell. A point with * is interpolated, which is least sure for the lowest branches, and can make a real mode imaginary. At ζ = 0 the longitudinal modes have their shift for that direction. On a superlattice under 10 Å across, a low mode with * can be off by half or more, as one was in our test of HfVGe. The moments make some equivalent directions unlike. Each line is only one of those, and its indices don't say which.", "Wavevectors q are in the reciprocal axes of the conventional cell. After ≡ comes the shortest equivalent one.", "The remaining notes are on the crystal's structure and ground state.", "r²SCAN can choose the wrong magnetic order, or give one to a crystal that really has none."], "caution": "The crystal's structure or ground state is in some doubt; see the notes after the results.", "values": {"has_imaginary_modes": false, "highest_frequency_cm-1": 614, "optical_frequencies_at_gamma_cm-1": [54, 84, 115, 122, 128, 133, 135, 139, 158, 164, 187, 209, 211, 228, 257, 265, 277, 282, 285, 349, 418, 440, 510, 513, 536, 571, 572], "highest_longitudinal_frequency_at_gamma_cm-1": 614, "frequencies_at_zone_boundary_cm-1": {"q = (1, 0, 0) ≡ (0, 1, 0)": [26, 44, 56, 61, 91, 99, 117, 122, 133, 137, 155, 168, 170, 181, 182, 212, 212, 258, 276, 281, 283, 285, 367, 421, 437, 510, 524, 528, 590, 610], "q = (0, 0, 1/2)": [54, 77, 92, 93, 95, 100, 117, 131, 137, 145, 152, 175, 207, 230, 231, 233, 261, 278, 308, 309, 309, 324, 362, 415, 441, 499, 508, 534, 551, 571], "q = (1, 0, 1/2) ≡ (0, 1, 1/2)": [58, 77, 93, 95, 101, 122, 124, 128, 136, 141, 152, 173, 176, 210, 226, 240, 258, 282, 308, 310, 324, 335, 351, 420, 436, 508, 514, 520, 559, 576], "q = (1/2, 1/2, 1/2)": [72, 88, 89, 103, 121, 125, 148, 150, 164, 171, 174, 186, 217, 217, 222, 232, 246, 246, 261, 262, 271, 296, 341, 355, 363, 393, 520, 529, 549, 557], "q = (1/2, 1/2, 0)": [79, 82, 85, 99, 125, 131, 132, 132, 162, 174, 179, 190, 198, 204, 224, 234, 242, 254, 256, 259, 273, 343, 345, 378, 387, 414, 529, 535, 561, 566]}, "dispersion_cm-1": {"(ζ, 0, 0)": {"ζ = 0": [0, 0, 0, 54, 84, 115, 125, 128, 133, 135, 139, 161, 164, 187, 209, 211, 228, 257, 265, 277, 282, 308, 349, 423, 494, 510, 513, 536, 571, 572], "ζ = 1/2*": [79, 83, 85, 99, 124, 130, 133, 133, 160, 172, 186, 190, 194, 208, 216, 240, 241, 250, 256, 263, 272, 336, 357, 365, 400, 410, 527, 536, 559, 566], "ζ = 1": [26, 44, 56, 61, 91, 99, 117, 122, 133, 137, 155, 168, 170, 181, 182, 212, 212, 258, 276, 281, 283, 285, 367, 421, 437, 510, 524, 528, 590, 610]}, "(0, ζ, 0)": {"ζ = 0": [0, 0, 0, 54, 84, 115, 122, 128, 133, 135, 152, 158, 164, 187, 209, 211, 228, 257, 265, 277, 282, 285, 364, 418, 440, 510, 513, 558, 572, 614], "ζ = 1/2*": [16, 31, 50, 53, 78, 116, 119, 122, 133, 136, 157, 158, 166, 184, 205, 212, 212, 258, 275, 277, 282, 285, 366, 419, 439, 510, 515, 545, 582, 613], "ζ = 1": [26, 44, 56, 61, 91, 99, 117, 122, 133, 137, 155, 168, 170, 181, 182, 212, 212, 258, 276, 281, 283, 285, 367, 421, 437, 510, 524, 528, 590, 610]}, "(0, 0, ζ)": {"ζ = 0": [0, 0, 0, 54, 84, 116, 122, 128, 135, 139, 150, 158, 180, 187, 209, 211, 228, 265, 270, 282, 285, 349, 369, 418, 440, 510, 513, 536, 571, 572], "ζ = 1/4*": [47, 54, 77, 89, 97, 99, 116, 128, 140, 141, 155, 161, 205, 208, 219, 229, 256, 263, 273, 296, 297, 338, 366, 417, 440, 506, 509, 535, 560, 571], "ζ = 1/2": [54, 77, 92, 93, 95, 100, 117, 131, 137, 145, 152, 175, 207, 230, 231, 233, 261, 278, 308, 309, 309, 324, 362, 415, 441, 499, 508, 534, 551, 571]}}, "density_of_states": {"bin_width_cm-1": 40, "percent_of_modes": [0, 5, 13, 14, 9, 13, 12, 4, 4, 4, 4, 1, 2, 8, 5, 0]}, "mean_frequency_cm-1": 258, "mean_frequency_by_element_cm-1": {"Ba": 109, "Cu": 211, "O": 347}, "debye_temperature_of_the_mean_frequency_K": 495, "widest_gap_cm-1": 0, "zero_point_energy_meV_per_atom": 48.0, "vibrational_free_energy_meV_per_atom": {"50 K": 48, "100 K": 45, "200 K": 32, "298 K": 9, "600 K": -99, "1000 K": -301}, "vibrational_entropy_J_per_K_mol_atoms": {"50 K": 2.1, "100 K": 7.5, "200 K": 17.9, "298 K": 25.9, "600 K": 41.9, "1000 K": 54.3}, "isochoric_heat_capacity_J_per_K_mol_atoms": {"50 K": 4.6, "100 K": 11.4, "200 K": 18.5, "298 K": 21.4, "600 K": 23.9, "1000 K": 24.6}, "isochoric_specific_heat_at_298_K_J_per_g_K": 0.393, "mean_on_site_force_constant_N_per_m": {"Ba": 107, "Cu": 211, "O": 132}, "rms_displacement_along_one_axis_at_298_K_Å": {"Ba": 0.081, "Cu": 0.077, "O": 0.095}, "rms_displacement_along_one_axis_at_0_K_Å": {"Ba": 0.036, "Cu": 0.04, "O": 0.061}, "rms_displacement_by_axis_at_298_K_Å": {"Ba": {"a": 0.076, "b": 0.085, "c": 0.083}, "Cu": {"a": 0.067, "b": 0.063, "c": 0.097}, "O": {"a": 0.082, "b": 0.075, "c": 0.121}}}, "structure": {"cell": {"a": 3.975, "b": 19.5, "c": 3.856}, "sites": [["Ba", "4i", 0, 0.1032, 0], ["Cu", "2c", 0.5, 0, 0.5], ["Cu", "4j", 0, 0.3017, 0.5], ["O", "2d", 0, 0, 0.5], ["O", "4j", 0, 0.2054, 0.5], ["O", "4j", 0, 0.3999, 0.5]], "relaxed_in": "r²SCAN", "starting_structure": "a calculated one from the Alexandria database"}, "ground_state": {"method": "r²SCAN", "program": "dft", "energy_above_hull_meV_per_atom": 29, "magnetic_order": "antiferromagnetic"}, "notes_on_the_results": {"notes": ["The zone's boundary is listed only where a wave doubles the cell. The softest mode there has 57% of its kinetic energy on Ba, 27% on Cu and 16% on O, and moves the atoms mostly along c. O moves furthest.", "The spectrum has no gap wider than 6 cm⁻¹.", "The forces are those of its calculated antiferromagnetic order at 0 K.", "The remaining notes are on the crystal's structure and ground state.", "Learned potentials relaxed some other structures of this formula and put them higher, and DFT didn't calculate them, so one may still be lower.", "Without a U, the gap in r²SCAN of a compound with moments on an open d shell can be several times too narrow."]}, "run_times": {"this_property": ["r²SCAN single point, 97 runs (spin-polarised): from 36 s (20 atoms, 240 k-points) to 3.1 min (40 atoms, 120 k-points) on 16 vCPUs (AMD EPYC), summing to 2.7 h.", "PBEsol+U single point, 4 runs (20 atoms, spin-polarised): from 11 s (24 k-points, light settings) to 20 s (30 k-points) on 4 vCPUs (AMD EPYC), summing to 58 s.", "PBEsol+U single point, 2 runs (20 atoms, spin-polarised): 12 s (192 k-points) and 14 s (147 k-points) on 16 vCPUs (AMD EPYC).", "PBEsol+U search for the lowest filling of the orbitals, 2 runs (20 atoms, 12 k-points, spin-polarised, light settings): 9 to 18 s each on 4 vCPUs (AMD EPYC).", "PBEsol+U relaxation (20 atoms, 72 k-points, spin-polarised, 5 steps): 17 s on 16 vCPUs (AMD EPYC).", "PBEsol+U single point with band energies, 3 runs (20 atoms, 147 k-points, spin-polarised): from 14 s (bands at 15 k-points) to 36 s (bands at 119 k-points) on 16 vCPUs (AMD EPYC), summing to 67 s.", "PBEsol+U DFPT permittivity and Born charges with their ground state (20 atoms, 96 k-points, 576-point k-mesh for the field's response in a reduced basis, spin-polarised): 5.4 min on 32 vCPUs (AMD EPYC).", "phonopy, phonon spectrum and thermal properties from given force constants (10 atoms): 2 s on 4 vCPUs (Intel Xeon).", "phonopy, phonon density of states from given force constants (10 atoms): 2 s on 4 vCPUs (Intel Xeon).", "phonopy, phonon dispersion from given force constants (10 atoms): 1 s on 4 vCPUs (Intel Xeon).", "Together these used 47 vCPU-hours."]}}